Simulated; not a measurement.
{"formula": "Ga3AsSe3", "space_group": "Cm", "property": "Raman spectrum", "method": {"name": "harmonic modes at Γ, from force constants by displacements in r²SCAN+rVV10, and Born charges and Raman tensors by perturbation theory in r²SCAN, with Placzek's formula for a powder's areas at 532 nm and 300 K, off resonance", "program": "The DFT code, with our own scripts for the modes, their symmetries and their areas", "known_error": "In our tests on 40 insulators, half of 110 measured Raman lines were met within 1.4%, and nine in ten within 7%; the line of largest area was the one that is measured strongest in 8 of 10 crystals (whose spectra we took from memory), and no efficiency was set against a measured one."}, "notes": ["Strongest means of largest area. Widths aren't calculated, and a narrow line may stand taller.", "Only a few kinds of bond are examined in naming a mode's motion, so it may also stretch others.", "Stability away from Γ wasn't calculated."], "caution": "Some of these results are doubtful; see the notes after them.", "structure": {"cell": {"a": 12.975, "b": 3.88, "c": 6.787, "beta": 99.2}, "sites": [["Ga", "2a", 0, 0, 0], ["Ga", "2a", 0.2313, 0, 0.7664], ["Ga", "2a", 0.4937, 0, 0.5056], ["As", "2a", 0.4231, 0, 0.8157], ["Se", "2a", 0.1821, 0, 0.0816], ["Se", "2a", 0.6821, 0, 0.5427], ["Se", "2a", 0.9213, 0, 0.3095]], "relaxed_in": "r²SCAN+rVV10", "starting_structure": "a calculated one, made by putting other elements into a structure from the Materials Project or the Crystallography Open Database and relaxing it with the learned potential PET-OMat"}, "values": {"lines_allowed_by_symmetry": 18, "strongest_line_cm-1": 157, "strongest_line_percent_of_area": 32, "strongest_line_efficiency_1e-9_per_cm_per_sr": 2700, "total_efficiency_1e-9_per_cm_per_sr": 8700, "lines": [{"frequency_cm-1": 44, "symmetry": "A″", "area_percent_of_strongest": null, "kinetic_energy_and_motion": "Se 74%, Ga 16%"}, {"frequency_cm-1": 61, "symmetry": "A′", "area_percent_of_strongest": 17, "kinetic_energy_and_motion": "Se 52%, Ga 39%"}, {"frequency_cm-1": 69, "symmetry": "A″", "area_percent_of_strongest": 5, "kinetic_energy_and_motion": "Ga 46%, Se 43%"}, {"frequency_cm-1": 78, "symmetry": "A″", "area_percent_of_strongest": 12, "kinetic_energy_and_motion": "Ga 56%, Se 33%"}, {"frequency_cm-1": 93, "symmetry": "A′", "area_percent_of_strongest": 34, "kinetic_energy_and_motion": "Ga 48%, Se 46%"}, {"frequency_cm-1": 114, "symmetry": "A′", "area_percent_of_strongest": 80, "kinetic_energy_and_motion": "Se 54%, Ga 33%"}, {"frequency_cm-1": 157, "symmetry": "A′", "area_percent_of_strongest": 100, "kinetic_energy_and_motion": "Se 69%, Ga 29%"}, {"frequency_cm-1": 190, "symmetry": "A″", "area_percent_of_strongest": 5, "kinetic_energy_and_motion": "Se 54%, Ga 46%; stretches Ga–Se"}, {"frequency_cm-1": 193, "symmetry": "A′", "area_percent_of_strongest": 5, "kinetic_energy_and_motion": "Se 61%, As 28%"}, {"frequency_cm-1": 199, "symmetry": "A′", "area_percent_of_strongest": 8, "kinetic_energy_and_motion": "Se 72%, Ga 18%"}, {"frequency_cm-1": 214, "symmetry": "A′", "area_percent_of_strongest": 4, "kinetic_energy_and_motion": "Ga 64%, Se 36%; stretches Ga–Se"}, {"frequency_cm-1": 215, "symmetry": "A″", "area_percent_of_strongest": 4, "kinetic_energy_and_motion": "Se 50%, Ga 49%; stretches Ga–Se"}, {"frequency_cm-1": 242, "symmetry": "A′", "area_percent_of_strongest": 5, "kinetic_energy_and_motion": "Ga 53%, As 26%, Se 21%; stretches Ga–Se and Ga–As"}, {"frequency_cm-1": 256, "symmetry": "A′", "area_percent_of_strongest": 4, "kinetic_energy_and_motion": "Ga 55%, As 25%, Se 21%; stretches Ga–Se and Ga–As"}, {"frequency_cm-1": 258, "symmetry": "A″", "area_percent_of_strongest": 3, "kinetic_energy_and_motion": "As 53%, Ga 47%; stretches Ga–As"}, {"frequency_cm-1": 266, "symmetry": "A′", "area_percent_of_strongest": 3, "kinetic_energy_and_motion": "Ga 47%, As 40%; stretches Ga–As"}, {"frequency_cm-1": 283, "symmetry": "A′", "area_percent_of_strongest": 9, "kinetic_energy_and_motion": "Ga 60%, Se 34%; stretches Ga–Se"}, {"frequency_cm-1": 296, "symmetry": "A′", "area_percent_of_strongest": 18, "kinetic_energy_and_motion": "Ga 64%, Se 28%; stretches Ga–Se"}], "optical_modes_by_where_symmetry_allows_them": {"Raman and infrared": "12A′ + 6A″"}, "mean_electronic_permittivity": 7.95}, "ground_state": {"method": "r²SCAN+rVV10", "program": "dft", "energy_above_hull_meV_per_atom": 10, "magnetic_order": "none"}, "notes_on_the_results": {"notes": ["Its lines under 50 cm⁻¹ aren't counted among the strongest, in the shares or in the efficiencies. They lie close to the laser's own line, and their areas go nearly as the inverse square of an unsure frequency. As calculated, and in percent of the strongest line above 50 cm⁻¹, the area is 16 at 44 cm⁻¹.", "The line at 114 cm⁻¹ is 80% as strong as the strongest, so a small error could make them change places.", "In the vibration at 157 cm⁻¹, with the largest move of an atom taken as 0.1 Å, the first-order changes of length include 0.00 to +0.04 Å for Ga–Se (2.33 to 2.48 Å long, and changing most at 2.48) and +0.02 to +0.07 Å for Ga–As (2.43 to 2.46 Å long, and changing most at 2.46).", "For the three strongest lines above 50 cm⁻¹, the sites with at least 15% of the kinetic energy are: Se2 (37%), Se1 (31%) and Ga2 (25%) in the A′ line at 157 cm⁻¹; Se3 (51%) in the A′ line at 114 cm⁻¹; Ga3 (23%), Se1 (22%), Ga1 (22%) and Se2 (16%) in the A′ line at 93 cm⁻¹. An element's sites are numbered in the structure's order.", "With a least direct gap of only 0.85 eV in r²SCAN+rVV10, the Raman strengths are rough, and in our test a gap of 1.2 eV gave ZnO the wrong strongest line. They grow fast as a gap narrows, so any error in the gap shows in them, and a laser of 2.33 eV that is near the real gap, or above it, gives other strengths, by resonance.", "Polar modes are given at their transverse frequencies, with only the Raman area that is scattered within about 15 cm⁻¹ of those. Their longitudinal and oblique waves scatter at other frequencies, up to 307 cm⁻¹, and are left out of the lines, the total and the shares.", "The remaining notes are on the crystal's structure and ground state.", "At its size, the gap in r²SCAN+rVV10 is typically 20 to 40% too narrow, by our tests, and can be under half the real one."]}, "run_times": {"this_property": ["r²SCAN+rVV10 finite-difference Γ-point phonons with their ground state (7 atoms, 128 k-points): 2.1 min on 16 vCPUs (Intel Xeon).", "r²SCAN DFPT permittivity and Born charges with their ground state (7 atoms, 128 k-points, 363-point k-mesh for the density and further k-points of its own for the field's response): 86 s on 16 vCPUs (AMD EPYC).", "r²SCAN DFPT Raman tensors and χ⁽²⁾ with their ground state (7 atoms, 144 k-points, 726-point k-mesh for the density and further k-points of its own for the field's response): 10 min on 16 vCPUs (Intel Xeon).", "Together these used 3.7 vCPU-hours."]}}